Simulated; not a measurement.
{"fragment": "CO", "formula": "CO", "covered_by": "I*, 4 in the cell, or 4.0 a nm²", "face": "Rh(111)", "about": "Part of a network of reactions for the thermal atomic layer deposition of Rh on itself. The slab was cut from the crystal at rev-vdW-DF2's lattice (a = 3.811 Å), and is 6.6 Å thick, with its lowest 50% of atoms held. In rev-vdW-DF2's tests of this slab with Cl, CO and an adatom, a finer k-mesh than the energies' moved an energy of adsorption by up to 0.01 eV (0.6%), a wider cell (where the site was the same) by 0.04 eV (2.1%), and more held layers by 0.06 eV (3.0%), where the percentages are of those energies' mean size. The clean slab has no moment in rev-vdW-DF2, but r²SCAN+rVV10 has a magnetic state that is 3 meV an atom lower, which isn't used.", "method": "Plane-wave PAW DFT in our DFT code. rev-vdW-DF2 made the structures and vibrations, from starts that learned potentials proposed, and r²SCAN+rVV10, optB88-vdW and RPBE are single points on those structures. optB88-vdW is close kin to rev-vdW-DF2, so their agreement shows little. RPBE has no dispersion, so it binds large fragments too weakly, to the slab and to each other. A star marks what is adsorbed. Energies are electronic, with no zero-point energy unless they say so. PET-MAD ran with D3 dispersion. The slab is Rh64, with its lowest 32 atoms held, in a cell of 1.01 nm² by 22.5 Å, with a dipole correction. Its k-mesh is 2×2 shifted for structures and 3×3 shifted for energies, which are extrapolated from a Gaussian smearing of 0.2 eV. Each energy had a search for lower electronic states. rev-vdW-DF2's also tested for a magnet, and the other methods have spin only where it found one. In a bond or a structure the slab's atoms are marked (s) and the layer's (l), and z is from the slab's highest atom under the layer alone. Atoms count as bonded within 1.22 times the sum of their covalent radii plus 0.1 Å, and hollows of different stacking aren't told apart. Wavenumbers are with the slab held still, so by the reduced mass the stretch of a bond to one of its atoms is too low, by up to about half where that atom is much the lighter. The layer is held still too, so the stretch of a heavy atom's bond to one of its light atoms can be several times too low. The layer's copies are spectators, and whatever the equation names is added to them. Every structure has that same count, which stay whole on the slab but are arranged anew, and its energy is taken against the layer alone, as its own search arranged it, which needn't be the lowest way. What is added can squeeze the spectators into the rest of a small cell, which can cost more than on a wide face at this coverage. Only a metal atom that is added, bare or in a complex, may bond to spectators, and not if one of its ligands is their like. Any other bond to one counts as another species, and so as another step. Whether such a layer would form, or last at a process's temperature, isn't tested here.", "the_layer_alone_in_rev-vdW-DF2": {"copies_by_their_bonds": {"I to 3 Rh": 4}}, "known_errors": ["Against 9 binding energies of H, O and small molecules on Ru, Rh and Ir, derived from measurements, the mean absolute error was 0.33 eV (29% of the mean size) in rev-vdW-DF2, 0.49 (43%) in r²SCAN+rVV10, 0.33 (29%) in optB88-vdW and 0.29 (25%) in RPBE. In rev-vdW-DF2, all of them were too strong. RPBE's error is mostly that of NH₃ and two alkanes, which it binds too weakly or not at all. In rev-vdW-DF2, 7 differences between them of over 0.2 eV (0.61 on average) were 25% off, and 100% had the right sign. So rev-vdW-DF2 missed our pass mark (0.2 eV and 25%, with differences under 50% off and 85% right in sign). Trends between faces are barely tested. No measured case had a halogen, a precursor or a large ligand, or was on Mo or a compound.", "That check is of clean faces. Among spectators only two values were checked, water's binding among O on Ru and CO's barrier to burning among O on Rh (with 0.44 of a layer, against the measured 0.5), and the mean absolute error was 0.18 eV (20% of the mean size) in rev-vdW-DF2, 0.33 (37%) in r²SCAN+rVV10, 0.18 (21%) in optB88-vdW and 0.27 (30%) in RPBE. These are too few for a pass.", "A lower arrangement may exist. A fragment that is no step's reactant has seldom had such a start.", "Of 161 random states and tops on covered faces, a search twice as long from another seed found one lower by over 0.1 eV for 29 (18%), by 1.12 eV at most, and only a higher one for 25. It found one for 1 of the 2 that had none.", "In 14 random cases with no spin in the narrower cells, VASP's r²SCAN+rVV10 gave the saddles' heights over their two ends within 0.008 eV of this program's on average (1.0% of their mean size), and 0.04 eV at worst."], "search": "The learned potential PET-MAD relaxed 56 starts, and then 32 changes to the lowest. Some were set aside, as it left the surface (1 start). Another learned potential relaxed the lowest again. DFT relaxed 5 of the proposed structures.", "reaction": "CO(g) → CO*", "its_energy_eV": {"covered": {"rev-vdW-DF2": -1.95, "r²SCAN+rVV10": -2.12, "optB88-vdW": -1.86, "RPBE": -1.31, "range": "0.81 eV, 45% of their mean size (0.26 eV without RPBE)", "signs": "agree"}, "clean": {"rev-vdW-DF2": -2.1, "r²SCAN+rVV10": -2.3, "optB88-vdW": -2.0, "RPBE": -1.58}}, "rise_from_the_clean_face_eV": {"rev-vdW-DF2": 0.15, "r²SCAN+rVV10": 0.18, "optB88-vdW": 0.14, "RPBE": 0.28, "range": "0.14 eV, 75% of their mean size (0.04 eV without RPBE)", "signs": "agree"}, "in_rev-vdW-DF2": {"bonded": "C to 3 Rh", "bonded_on_the_clean_face": "C to 3 Rh", "bonds_to_the_slab_Å": {"C1–Rh(s)": [2.04, 2.04, 2.14]}, "own_bonds_Å": {"C1–O2": 1.2}, "bader_charge_e": -0.38, "bader_charges_e": {"C1": 0.71, "O2": -1.09}, "work_function_eV": {"the_layer_alone": 4.45, "with_it": 4.72}, "wavenumbers_cm-1": "156 162 295 337 390 1698", "to_the_nearest_spectators_Å": ["C1–I(l) 3.52", "C1–I(l) 4.03", "C1–I(l) 4.21"], "structure_Å": "C1 0.00 0.00 1.41; O2 0.00 -0.09 2.61; Rh(s) -1.36 -0.62 0.02; Rh(s) -0.01 1.69 0.11; Rh(s) 1.36 -0.63 0.03; I(l) -0.02 3.43 2.18; I(l) 1.32 -3.73 2.15; I(l) 4.02 1.00 2.15"}, "run_times": ["a search for a fragment's layers with the learned potential PET-MAD (74 atoms): 710 s on 16 vCPUs (AMD EPYC).", "anneals by molecular dynamics, and relaxations with a learned potential, and not DFT (68 atoms): 116 s on one shared H100.", "relaxations with a learned potential, and not DFT, 2 runs (68 to 70 atoms): 1 s each on one shared H100.", "rev-vdW-DF2 relaxation of a slab in our DFT code, 9 runs (68 to 70 atoms): 39 to 114 s each on 16 vCPUs (AMD EPYC, Intel Xeon).", "rev-vdW-DF2 single point on a slab in our DFT code, with a search for lower electronic states, 3 runs (68 to 70 atoms): 21 to 334 s each on 16 vCPUs (AMD EPYC).", "a search for a fragment's poses with the learned potential PET-MAD (66 atoms): 106 s on 16 vCPUs (AMD EPYC).", "a search for a fragment's poses among spectators with the learned potential PET-MAD (70 atoms): 166 s on 16 vCPUs (AMD EPYC).", "r²SCAN+rVV10 single point on a slab in our DFT code, with a search for lower electronic states, 2 runs (68 to 70 atoms): 128 to 232 s each on 16 vCPUs (AMD EPYC, Intel Xeon).", "optB88-vdW single point on a slab in our DFT code, with a search for lower electronic states, 2 runs (68 to 70 atoms): 70 to 73 s each on 16 vCPUs (AMD EPYC, Intel Xeon).", "RPBE single point on a slab in our DFT code, with a search for lower electronic states, 2 runs (68 to 70 atoms): 33 to 102 s each on 16 vCPUs (AMD EPYC, Intel Xeon).", "rev-vdW-DF2 force constants of an adsorbate by finite differences in our DFT code (70 atoms): 408 s on 16 vCPUs (Intel Xeon)."]}